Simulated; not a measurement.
{"formula": "Ti2NbN3", "space_group": "Immm", "property": "plasma frequency and Fermi velocity", "method": {"name": "r²SCAN", "program": "The DFT code and BoltzTraP2 26.3.1", "known_error": "In our tests on 28 metals, its plasma frequencies missed the measured ones by 13% in the median and were mostly too high, most of all in the magnets Fe and FeSn, at 1.7 and 2.6 times the measured."}, "notes": ["BoltzTraP2 interpolated the bands from 560 irreducible k-points. The sums over the Fermi surface are at 300 K, without spin–orbit coupling. The plasma frequency is Drude's, unscreened. All electrons are taken to have one mean free path λ, which isn't calculated. Correlations that make electrons heavier are left out."], "values": {"plasma_frequency_eV": 7.34, "rms_fermi_velocity_1e5_m_per_s": 6.99, "resistivity_times_mean_free_path_1e-16_ohm_m2": 6.75, "lowest_plasma_frequency_eV": 6.0, "highest_plasma_frequency_eV": 8.63, "resistivity_times_mean_free_path_along_best_axis_1e-16_ohm_m2": 5.11, "resistivity_times_mean_free_path_along_worst_axis_1e-16_ohm_m2": 9.31}, "structure": {"cell": {"a": 3.028, "b": 4.295, "c": 9.146}, "sites": [["Ti", "4i", 0, 0, 0.3352], ["Nb", "2a", 0, 0, 0], ["N", "2d", 0.5, 0, 0.5], ["N", "4j", 0.5, 0, 0.1752]], "relaxed_in": "r²SCAN", "starting_structure": "a calculated one from the Alexandria database"}, "ground_state": {"method": "r²SCAN", "program": "dft", "energy_above_hull_meV_per_atom": 67, "magnetic_order": "none"}, "notes_on_the_results": {"notes": ["The plasma frequency is 8.63 eV along b, 7.14 along a and 6.00 along c, with a root mean square of 7.34. On their own k-mesh, these sums have 0.42 states per eV and atom at the Fermi level.", "The resistivity times λ is 5.11 × 10⁻¹⁶ Ω m² along b, 7.08 along a and 9.31 along c, with a harmonic mean of 6.75."]}, "run_times": {"this_property": ["r²SCAN single point with band energies, 2 runs (6 atoms, 960 k-points): 13 s (bands at 192 k-points) and 17 s (bands at 320 k-points) on 4 vCPUs (Intel Xeon).", "r²SCAN single point with band energies (6 atoms, 960 k-points, bands at 560 k-points): 4 s on 16 vCPUs (AMD EPYC).", "BoltzTraP2, band interpolation and Boltzmann transport, 2 runs (6 atoms, 7 bands): 15 s (192 irreducible k-points) and 16 s (560 irreducible k-points) on 4 vCPUs (AMD EPYC).", "Together these used 5.1 vCPU-minutes."]}}